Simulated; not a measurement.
{"formula": "Sc5Sb4S", "space_group": "I4/mmm", "property": "plasma frequency and Fermi velocity", "method": {"name": "r²SCAN", "program": "The DFT code and BoltzTraP2 26.3.1", "known_error": "In our tests on 28 metals, its plasma frequencies missed the measured ones by 13% in the median and were mostly too high, most of all in the magnets Fe and FeSn, at 1.7 and 2.6 times the measured."}, "notes": ["BoltzTraP2 interpolated the bands from 1380 irreducible k-points. The sums over the Fermi surface are at 300 K, without spin–orbit coupling. The plasma frequency is Drude's, unscreened. All electrons are taken to have one mean free path λ, which isn't calculated. Correlations that make electrons heavier are left out."], "structure": {"cell": {"a": 4.088, "c": 28.708}, "sites": [["Sc", "2a", 0, 0, 0], ["Sc", "4e", 0, 0, 0.2011], ["Sc", "4e", 0, 0, 0.4087], ["Sb", "4e", 0, 0, 0.0985], ["Sb", "4e", 0, 0, 0.3035], ["S", "2b", 0, 0, 0.5]], "relaxed_in": "r²SCAN", "starting_structure": "a calculated one from the Alexandria database"}, "values": {"plasma_frequency_eV": 2.71, "rms_fermi_velocity_1e5_m_per_s": 5.03, "resistivity_times_mean_free_path_1e-16_ohm_m2": 34.4, "lowest_plasma_frequency_eV": 1.97, "highest_plasma_frequency_eV": 3.02, "resistivity_times_mean_free_path_along_best_axis_1e-16_ohm_m2": 28.3, "resistivity_times_mean_free_path_along_worst_axis_1e-16_ohm_m2": 60.5}, "ground_state": {"method": "r²SCAN", "program": "dft", "energy_above_hull_meV_per_atom": 52, "magnetic_order": "none"}, "notes_on_the_results": {"notes": ["The plasma frequency is 3.02 eV in the ab plane and 1.97 along c, with a root mean square of 2.71. On their own k-mesh, these sums have 0.27 states per eV and atom at the Fermi level.", "The resistivity times λ is 28.3 × 10⁻¹⁶ Ω m² in the ab plane and 60.5 along c, with a harmonic mean of 34.4."]}, "run_times": {"this_property": ["r²SCAN single point with band energies (10 atoms, 200 k-points, bands at 40 k-points): 17 s on 4 vCPUs (AMD EPYC).", "r²SCAN single point with band energies, 8 runs (10 atoms, 200 k-points): from 10 s (bands at 106 k-points) to 39 s (bands at 1,380 k-points) on 16 vCPUs (AMD EPYC), summing to 2.7 min.", "BoltzTraP2, band interpolation and Boltzmann transport, 5 runs (10 atoms, 9 bands): from 3 s (40 irreducible k-points) to 13 s (1,380 irreducible k-points) on 4 vCPUs (Intel Xeon), summing to 29 s.", "Together these used 46 vCPU-minutes."]}}